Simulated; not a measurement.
{"formula": "AcTeF", "space_group": "P6_3/mmc", "property": "refractive index and optical absorption", "method": {"name": "r²SCAN with spin–orbit coupling, by independent particles, with the shift that would give HSE06's gap without the coupling, and without excitons, local fields or phonons", "program": "dft", "known_error": "In our tests it missed 15 measured gaps of compounds of Tl, Pb or Bi by 0.4 eV on average, mostly too low, and eight refractive indices were 4% too high."}, "notes": ["Each transition is smeared by 0.1 eV, which limits how well an onset is placed.", "The onsets share the error of HSE06's gap. In our tests on 150 semiconductors to which it gave 1 to 4 eV, HSE06 missed the measured gap by 0.3 eV on average, and was up to about 1 eV too narrow in ionic ones.", "The remaining notes are on the crystal's structure and ground state.", "The gap in r²SCAN+rVV10 is typically 20 to 30% too narrow, by our tests.", "With spin–orbit coupling a gap in r²SCAN+rVV10 is usually too narrow, so it needn't be nearer the real one than the gap without."], "caution": "Some of these results are doubtful; see the notes after them.", "structure": {"cell": {"a": 4.44, "c": 9.213}, "sites": [["Ac", "2c", "1/3", "2/3", 0.25], ["Te", "2a", 0, 0, 0], ["F", "2d", "1/3", "2/3", 0.75]], "relaxed_in": "r²SCAN+rVV10", "starting_structure": "a calculated one from the Alexandria database"}, "values": {"refractive_index_at_long_wavelengths": 2.45, "electronic_permittivity": 6.02, "refractive_index_at_589_nm": 2.66, "refractive_index_at_589_nm_by_polarisation": {"across c": 2.59, "along c": 2.8}, "birefringence_at_long_wavelengths": 0.158, "birefringence_at_589_nm": 0.215, "abbe_number": null, "onset_of_direct_absorption_at_1_per_μm_eV": 2.0, "onset_above_band_gap_eV": 0.23, "onset_of_direct_absorption_at_10_per_μm_eV": 3.24, "direct_absorption_at_589_nm_per_μm": 1.5, "efficiency_of_an_ideal_solar_cell_0.5_μm_thick_by_direct_absorption_percent": 20.1}, "ground_state": {"method": "r²SCAN+rVV10", "program": "dft", "energy_above_hull_meV_per_atom": 0, "magnetic_order": "none"}, "notes_on_the_results": {"notes": ["Every transition is moved up by 0.31 eV, which without the coupling would make the least direct gap 2.06 eV, as in HSE06. The coupling narrows r²SCAN's least direct gap by 0.29 eV, to 1.45 eV, which the shift makes 1.77 eV. It narrows r²SCAN's band gap by 0.29 eV, and the same change turns the 2.06 eV in HSE06 into 1.77 eV.", "All polarisations reach 1 per μm together, at 2.00 eV.", "Up to 9 eV, the mean ε₂, smoothed by 0.1 eV, has a peak of 11 at 5.5 eV.", "Light of 589 nm lies above the direct gap, so the index there is the real part of a complex one, which we haven't tested and which can change fast with the wavelength. The mean index rises by 0.0826 from 656 to 486 nm, for an Abbe number of 20.1, which doesn't count, since the crystal absorbs at or near those wavelengths.", "Sunlight (AM1.5G) offers 20.6 mA/cm² above the band gap of 1.77 eV, of which a film 500 nm thick on a mirror, with no reflection at its front, absorbs 14.9. With only the radiative loss of a perfect absorber with that gap, a film's efficiency would be 20.1%.", "Without the coupling, by the same functional and shift, absorption would reach 1 per μm at 2.25 eV, which is 0.19 eV above its band gap of 2.06 eV; the spread between polarisations would be 0.29 eV; at 589 nm the absorption would be 0.49 per μm and the index 2.65; a film's efficiency would be 16.5%."]}, "run_times": {"this_property": ["r²SCAN single point, 2 runs (6 atoms): 6 s (75 k-points) and 14 s (324 k-points) on 4 vCPUs (Intel Xeon).", "r²SCAN single point with band energies, 2 runs (6 atoms, 75 k-points): 7 s (bands at 3 k-points) and 15 s (bands at 60 k-points) on 4 vCPUs (Intel Xeon).", "HSE06 single point with band energies (6 atoms, 75 k-points, bands at 1 k-point): 24 s on 16 vCPUs (Intel Xeon).", "r²SCAN+SOC single point with band energies (6 atoms, 75 k-points, with a search for the band edges over many further k-points): 29 s on 16 vCPUs (Intel Xeon).", "r²SCAN+SOC single point with independent-particle optics (6 atoms, 108 k-points, 23,328-point k-mesh for the optics, 106 empty bands): 32 min on 32 vCPUs (Intel Xeon).", "r²SCAN single point with independent-particle optics (6 atoms, 108 k-points, 23,328-point k-mesh for the optics, 53 empty bands): 3.2 min on 16 vCPUs (Intel Xeon).", "r²SCAN single point with independent-particle optics (6 atoms, 147 k-points, 53 empty bands, k·p interpolation between the k-points): 5.4 min on 4 vCPUs (Intel Xeon).", "Together these used 18 vCPU-hours."]}}